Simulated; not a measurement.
{"formula": "Ba4SnF10", "space_group": "I4/m", "property": "band gap", "method": {"name": "HSE06, without phonons or spin–orbit coupling, but for the values that name the coupling", "program": "dft", "known_error": "In our tests on ten ionic halides to which it gave 4 to 6 eV, HSE06 was 1.1 to 2.6 eV narrower than the measured band gap."}, "notes": ["The change that spin–orbit coupling makes to the gap is from HSE06 made self-consistent with it.", "Coordinates of k are in the reciprocal axes of the conventional cell."], "structure": {"cell": {"a": 9.671, "c": 6.123}, "sites": [["Ba", "8h", 0.2023, 0.3993, 0], ["Sn", "2a", 0, 0, 0], ["F", "4d", 0, 0.5, 0.25], ["F", "16i", 0.097, 0.1936, 0.2411]], "relaxed_in": "r²SCAN", "starting_structure": "a calculated one from the Alexandria database"}, "values": {"band_gap_eV": 6.0, "gap_type": "indirect", "valence_top_at": "zone-boundary point k = (0.5, 0.5, 0.5)", "conduction_bottom_at": "zone-boundary point k = (0.5, 0.5, 0)", "least_direct_gap_eV": 6.16, "least_direct_gap_at": "zone-boundary point k = (0.5, 0, 0.5)", "band_gap_with_spin_orbit_eV": 5.94, "least_direct_gap_with_spin_orbit_eV": 6.07}, "ground_state": {"method": "r²SCAN", "program": "dft", "energy_above_hull_meV_per_atom": 53, "band_gap_eV": 5.09, "band_gap_with_spin_orbit_eV": 5.03, "magnetic_order": "none"}, "run_times": {"this_property": ["HSE06 single point with band energies, 2 runs (15 atoms, 3×3×3 k-mesh): 21 s (bands at 6 k-points) and 24 s (bands at 3 k-points) on 16 vCPUs.", "HSE06+SOC single point with band energies (15 atoms, 3×3×3 k-mesh, bands at 3 k-points): 1.9 min on 32 vCPUs (AMD EPYC).", "Together these used 73 vCPU-minutes."]}}